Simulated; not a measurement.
{"formula": "TiSn3O8", "space_group": "Immm", "property": "Mössbauer parameters", "of": {"nucleus": "119Sn"}, "method": {"name": "r²SCAN", "program": "dft", "known_error": "In our tests its isomer shifts missed 27 measured ones by 0.12 mm/s on average, and its splittings were typically a quarter off, and too large for tin(II)."}, "notes": ["The parameters are for atoms at rest. Velocities are for the γ ray of 23.87 keV. The splitting has the sign of eQVzz, for the excited level's tabulated quadrupole moment Q of −132 mb (Stone, IAEA, INDC(NDS)-0833, 2021). A site's number counts its element's sites in the structure's order.", "The isomer shift is against CaSnO₃ or SnO₂, from the density at the nucleus by a straight line that is fitted to the measured shifts of 27 sites. How well it ranks similar crystals hasn't been tested.", "Spin–orbit coupling is left out, which can move the gradients at and beside Sn. In our tests it moved some heavy elements' by next to nothing, and Bi's in Bi₂Se₃ by over half.", "The remaining notes are on the crystal's structure and ground state.", "The gap in r²SCAN is typically 20 to 30% too narrow, by our tests."], "structure": {"cell": {"a": 6.291, "b": 6.669, "c": 6.681}, "sites": [["Ti", "2a", 0, 0, 0], ["Sn", "2b", 0, 0.5, 0.5], ["Sn", "4f", 0.2492, 0.5, 0], ["O", "4g", 0, 0.2997, 0], ["O", "4h", 0, 0.1964, 0.5], ["O", "8m", 0.2392, 0, 0.1906]], "relaxed_in": "r²SCAN", "starting_structure": "an ordered model of a disordered alloy, made by putting other elements into a structure from the Materials Project or the Crystallography Open Database and relaxing it with the learned potential PET-OMat"}, "values": {"sites": {"Sn1": {"isomer_shift_mm_per_s": 0.03, "quadrupole_splitting_mm_per_s": -0.59, "Vzz_1e21_V_per_m2": 7.06, "asymmetry": 0.31, "Vzz_axis": "along c"}, "Sn2": {"isomer_shift_mm_per_s": 0.06, "quadrupole_splitting_mm_per_s": 0.42, "Vzz_1e21_V_per_m2": -4.75, "asymmetry": 0.67, "Vzz_axis": "along a"}}, "mean_isomer_shift_mm_per_s": 0.05}, "ground_state": {"method": "r²SCAN", "program": "dft", "energy_above_hull_meV_per_atom": 28, "magnetic_order": "none"}, "notes_on_the_results": {"notes": ["By Löwdin's projections, Sn1's valence shell holds 0.80 s and 1.43 p electrons, of which the p orbital along the axis of Vzz holds 0.46 electrons, and the two across it 0.48 each on average; Sn2's valence shell holds 0.80 s and 1.44 p electrons, of which the p orbital along the axis of Vzz holds 0.48 electrons, and the two across it 0.48 each on average. These counts move charge from anions to cations, so they compare only between sites with like neighbours, and to about 0.03 electron. In our tests an imbalance of under 0.2 electron followed the gradient poorly. In a few test crystals an s electron was worth about +3.6 mm/s of shift, and a p electron −0.4."]}, "run_times": {"this_property": ["r²SCAN single point with electric field gradients (12 atoms, 256 k-points): 7 s on 4 vCPUs (AMD EPYC).", "r²SCAN single point (12 atoms, 256 k-points): 8 s on 4 vCPUs (AMD EPYC).", "Together these used 60 vCPU-seconds."]}}